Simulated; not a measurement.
{"formula": "FrCeS2", "space_group": "R-3m", "property": "effective masses", "method": {"name": "r²SCAN+rVV10 without spin–orbit coupling or phonons, as the bare bands' conductivity masses, averaged over each edge's carriers at 300 K", "program": "The DFT code and BoltzTraP2 26.3.1"}, "notes": ["A carrier's mass is the harmonic mean over directions.", "The distance to the next band is the least at one k-point, among the states within 0.1 eV of the edge.", "A density-of-states mass is that of one band with both spins which would hold as many carriers.", "Spin–orbit coupling on its heavy atoms can change the masses markedly.", "The moments are held in their order, which a real crystal may have lost at 300 K. Another order, even of nearly the same energy, can halve or double a heavy mass.", "Values are capped at 50 mₑ. A heavier mass is only rough, and the interpolation's noise can make it far too light.", "Coordinates of k are in the reciprocal axes of the conventional cell.", "The remaining notes are on the crystal's structure and ground state.", "Nearly all the compounds of Fr from which the hull is built are copies of like elements' compounds, so a missing competing phase is likelier than usual.", "r²SCAN leaves the 4f electron of trivalent Ce at the Fermi level, which can make an insulator a metal. A partly filled 4f shell has several states in r²SCAN, and a calculation can end in one that is up to 0.1 eV per atom above the lowest.", "Beside the open 4f shell of trivalent Ce, Eu or Yb, the gap in r²SCAN+rVV10 usually opens at the 4f levels, and was 4 to 8 times too narrow in our tests on five oxides.", "r²SCAN+rVV10 can choose the wrong magnetic order, or give one to a crystal that really has none."], "caution": "Some of these results are doubtful; see the notes after them.", "structure": {"cell": {"a": 4.27, "c": 24.544}, "sites": [["Fr", "3a", 0, 0, 0], ["Ce", "3b", 0, 0, 0.5], ["S", "6c", 0, 0, 0.2277]], "relaxed_in": "r²SCAN+rVV10", "starting_structure": "a guess, made by putting other elements into another crystal's structure, with its cell estimated from like compounds, by learned potentials and a fit to DFT's volumes"}, "values": {"electron_mass_mₑ": 0.67, "electron_masses_by_direction_mₑ": {"in the ab plane": 0.66, "along c": 0.7}, "electron_density_of_states_mass_mₑ": 0.9, "effective_density_of_conduction_states_at_300_K_per_cm3": 2.1e+19, "conduction_bottom_at": "zone-boundary point k = (0, 0.5, 1)", "distance_to_the_next_conduction_band_of_its_spin_eV": 0.22, "distance_to_the_conduction_bottom_of_the_other_spin_eV": 0.12, "hole_mass_mₑ": 38, "hole_masses_by_direction_mₑ": {"in the ab plane": 26, "along c": "over 50"}, "hole_density_of_states_mass_mₑ": 21, "effective_density_of_valence_states_at_300_K_per_cm3": 2.3e+21, "valence_top_at": "near k = (0.32, 0.35, 0.29)", "distance_to_the_next_valence_band_of_its_spin_eV": 1.99, "distance_to_the_valence_top_of_the_other_spin_eV": 2.04}, "ground_state": {"method": "r²SCAN+rVV10", "program": "dft", "energy_above_hull_meV_per_atom": 0, "magnetic_order": "ferromagnetic", "kind_of_order_is_decided_in_this_method": false}, "notes_on_the_results": {"notes": ["Holes, whose edge lies at a point near k = (0.32, 0.35, 0.29): 25.5 mₑ in the ab plane and 910 along c, with a harmonic mean of 37.8. Their density-of-states mass, that of one band with both spins which would hold as many carriers as all their valleys do, is 20.6 mₑ. At the edge's own wavevector, the next band of its spin lies 2.42 eV lower. Among the states within 0.1 eV of the edge, that vertical distance falls to about 1.99 eV. The other spin's edge lies about 2.04 eV lower.", "The gap of these bands, 0.64 eV, is well under HSE06's, 2.81, so their edges may be other states than the real ones, or have other shapes.", "The conduction band may be cerium's 4f, which r²SCAN misplaces.", "The remaining notes are on the crystal's structure and ground state.", "The magnetic order is undecided, since the lowest states are too close to rank with confidence.", "The gap depends on the order: in r²SCAN+rVV10 and on the same k-points, another state, with opposed spins and no net moment, has a gap that is 0.07 eV wider."], "on_the_method": {"known_error": "We have no test on magnets or on bands as narrow as its holes', whose masses depend strongly on the functional, and whose real carriers often hop as small polarons."}}, "run_times": {"this_property": ["r²SCAN+rVV10 single point with band energies, 2 runs (4 atoms, 512 k-points, spin-polarised): 50 s (bands at 1 k-point) and 61 s (bands at 50 k-points) on 4 vCPUs (Intel Xeon).", "r²SCAN+rVV10 single point with band energies, 4 runs (4 atoms, 512 k-points, spin-polarised): from 17 s (bands at 133 k-points) to 31 s (bands at 320 k-points) on 16 vCPUs (Intel Xeon), summing to 93 s.", "BoltzTraP2, band interpolation and Boltzmann transport (4 atoms, 6 bands, 261 irreducible k-points): 4 s on 4 vCPUs (AMD EPYC).", "Together these used 32 vCPU-minutes."]}}